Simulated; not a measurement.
{"formula": "Tl2MnTi2Se6", "space_group": "C2/m", "property": "magnetic ground state among collinear orders", "method": {"name": "r²SCAN+rVV10", "program": "dft", "known_error": "On insulators without a U in our tests, it told rightly whether a magnet has a net moment or is an antiferromagnet in 124 of 135, missed measured ordered moments by 0.4 μB on average, and gave an order to 9 of 22 that really have none. Its competing phases and elements may have used any of our builds. Put on one zero, their energies agreed within 0.13 meV per atom in nine of ten, but about one magnetic run in fifty ended in another state."}, "notes": ["The moments are spins alone, and a site's is that within a sphere whose radius is about 0.4 of its atom's shortest bond.", "The values with spin–orbit coupling rest on a further run, with no atom moved and the spins started along c. All the others leave it out."], "caution": "Some of these results are doubtful; see the notes after them.", "values": {"magnetic_order": "ferromagnetic", "kind_of_order_is_decided_in_this_method": true, "net_moment_μB_per_formula_unit": 5.0, "magnetisation_T": 0.21, "site_moments_μB": {"Mn": 4.25, "Ti": 0.18}, "with_spin_orbit": {"sizes_of_spin_moments_μB": {"Mn": 4.25, "Ti": 0.17}, "net_spin_moment_μB_per_formula_unit": 4.99}, "without_it_on_the_same_k_points": {"sizes_of_spin_moments_μB": {"Mn": 4.26, "Ti": 0.18}, "net_spin_moment_μB_per_formula_unit": 5.0}, "list_of_orders": [{"order": "spins opposed in 1/3 of the Mn–Mn pairs at 6.45 Å and all at 7.94 Å", "energy_meV_per_magnetic_atom": -2.6}, {"order": "parallel spins", "energy_meV_per_magnetic_atom": 0}, {"order": "spins opposed in 2/3 of the Mn–Mn pairs at 6.45 Å and all at 7.94 Å", "energy_meV_per_magnetic_atom": 0.3}, {"order": "spins opposed in 2/3 of the Mn–Mn pairs at 6.45 Å and none at 7.94 Å", "energy_meV_per_magnetic_atom": 1.8}]}, "structure": {"cell": {"a": 6.45, "b": 11.175, "c": 7.936, "beta": 105.26}, "sites": [["Tl", "4g", 0, 0.1632, 0], ["Mn", "2c", 0, 0, 0.5], ["Ti", "4h", 0, 0.3318, 0.5], ["Se", "4i", 0.2858, 0, 0.3091], ["Se", "8j", 0.2348, 0.1707, 0.6912]], "relaxed_in": "r²SCAN+rVV10", "starting_structure": "a calculated one from the Alexandria database"}, "ground_state": {"method": "r²SCAN+rVV10", "program": "dft", "energy_above_hull_meV_per_atom": 22}, "notes_on_the_results": {"notes": ["By their coarse meshes of k-points, the list's energies can be several meV off.", "This is the lowest state found from seven collinear starts. The list's distances and energies, per Mn, are from rougher runs with fewer k-points, on the structure relaxed from parallel spins. With the two compared states relaxed and with the full k-points, the best other state of short period (spins opposed in 2/3 of the pairs at 6.45 Å and all at 7.94 Å) lies 3.9 meV per Mn higher. An order that turns over less often, as with two layers up and two down, or unevenly, as with one spin in four, lies closer to parallel spins, at +2.1 meV per Mn with the full k-points, but isn't counted as the best other state. The list leaves out further states, from +3.9 up.", "Calculated moments can open a gap as narrow as this crystal's in one that is really a metal, as r²SCAN's do in TaSe₂, though a real gap may also be wider."]}}